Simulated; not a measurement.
{"formula": "Sc3Ag2C", "space_group": "Cmmm", "property": "magnetic moments under pressure", "method": {"name": "r²SCAN, from cells of slightly less and more volume with the shape and atoms relaxed, at 0 K", "program": "dft", "known_error": "In our tests of r²SCAN on three strongly magnetic metals, the net moment's fall with pressure was within 12% of the measured one in two of them, but three times too small in YFe₂, and in 29 crystals whose d ln m/d ln V was 1 or more, another meta-GGA found no magnetic order in half, and typically differed by a factor of two in the rest."}, "notes": ["The remaining notes are on the crystal's structure and ground state.", "r²SCAN can give a metal moments that are too large, or that the real one lacks, and can choose the wrong order."], "caution": "Some of these results are doubtful; see the notes after them.", "values": {"log_moment_slope_with_log_volume": null, "hydrostatic_bulk_modulus_GPa": 88.7}, "structure": {"cell": {"a": 4.707, "b": 13.884, "c": 3.29}, "sites": [["Sc", "2a", 0, 0, 0], ["Sc", "4j", 0, 0.3861, 0.5], ["Ag", "4i", 0, 0.2013, 0], ["C", "2b", 0.5, 0, 0]], "relaxed_in": "r²SCAN", "starting_structure": "a calculated one from the Alexandria database"}, "ground_state": {"method": "r²SCAN", "program": "dft", "energy_above_hull_meV_per_atom": 72, "magnetic_order": "ferromagnetic"}, "notes_on_the_results": {"notes": ["With 2% less and more volume (steps of 0.02 in ln V), and the shape and atoms relaxed, in the same magnetic order, the pressure changes by +1.86 and −1.69 GPa, which is a bulk modulus of 88.7 GPa. Each 1% of volume changes a by 0.18%, b by 0.45% and c by 0.38%.", "The integral of the spin density's size, which is 0.18 μB per atom, changes by −3.79% when squeezed and by +2.02% when stretched. Those make no single slope, as where the spin state changes. The squeezed side alone gives a d ln m/d ln V of 1.90 and the stretched side 1.01, and neither counts as a result."]}, "run_times": {"this_property": ["r²SCAN relaxation in a fixed cell, 8 runs (6 atoms, 864 k-points, spin-polarised): from 13 s (2 steps) to 57 s (3 steps) on 16 vCPUs, summing to 4.4 min."]}}